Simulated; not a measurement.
{"formula": "Au2AsP2", "space_group": "C2/m", "property": "dielectric response", "method": {"name": "r²SCAN perturbation theory, at 0 K", "program": "dft", "known_error": "In our tests against measurements, in r²SCAN, electronic permittivities were typically 5% off (81 crystals)."}, "notes": ["HSE06, or a U, can also open a gap in a crystal that is really a metal, and an insulator's response then doesn't apply to it."], "caution": "The crystal's structure or ground state is in some doubt; see the notes after the results.", "structure": {"cell": {"a": 5.94, "b": 14.712, "c": 4.866, "beta": 109.23}, "sites": [["Au", "4e", 0.25, 0.25, 0], ["Au", "4h", 0, 0.1194, 0.5], ["As", "4i", 0.2952, 0, 0.0209], ["P", "8j", 0.175, 0.3729, 0.6723]], "relaxed_in": "r²SCAN", "starting_structure": "a calculated one, made by putting other elements into a structure from the Materials Project or the Crystallography Open Database and relaxing it with the learned potential PET-OMat"}, "values": {"static_permittivity": null, "electronic_permittivity": null, "ionic_permittivity": null, "refractive_index": null, "principal_refractive_indices": null, "birefringence": null, "reflectance_below_the_gap": null, "electronic_polarisability_Å3_per_formula_unit": null, "static_permittivity_tensor": null, "electronic_permittivity_tensor": null, "born_charges_e": null, "infrared_active_frequencies_cm-1": null, "permittivity_that_each_adds": null, "other_optical_frequencies_cm-1": null, "highest_polar_longitudinal_frequency_cm-1": null}, "ground_state": {"method": "r²SCAN", "program": "dft", "energy_above_hull_meV_per_atom": 0, "magnetic_order": "none"}, "notes_on_the_results": {"notes": ["No permittivity is given. In r²SCAN the crystal has no gap, so it screens a steady field completely.", "The crystal has no gap in r²SCAN, and a separate run found one of 0.09 eV in HSE06. Band gap in HSE06, with spin–orbit coupling: none, or under 0.05 eV, against 0.09 eV without it.", "The remaining notes are on the crystal's structure and ground state.", "The ground state's bands, in r²SCAN, touch or overlap only slightly, and that functional can close a real gap."]}}